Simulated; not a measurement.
{"formula": "Rb4H2IBr", "space_group": "P2/m", "property": "relaxed structure and formation energy", "method": {"name": "r²SCAN+rVV10", "program": "dft"}, "notes": ["A learned potential took the relaxation's first steps, and DFT finished it. No distortion of lower symmetry was looked for, except any that an order of spins or orbitals brings, so the crystal may be unstable against one.", "The values with spin–orbit coupling rest on a further run, with no atom moved. All the others leave it out.", "The hull is built from a list of measured and predicted phases of these elements, in the same method. Most of those were relaxed by a learned potential and then loosely by DFT, which in a few left the potential's cell as it was.", "The formation energy leaves out zero-point energy, which matters with so much hydrogen.", "A label such as Rb1 counts that element's sites, in the structure's order.", "The formation energy is relative to bcc Rb, H₂ molecules, solid I₂ and solid Br₂.", "Our list of phases has no other structure of this formula, so none was compared.", "The gap in r²SCAN+rVV10 is typically 20 to 30% too narrow, by our tests."], "values": {"formation_energy_eV_per_atom": -1.024, "energy_above_hull_meV_per_atom": 40, "cohesive_energy_eV_per_atom": 2.39, "band_gap_eV": 3.67, "gap_is_direct": false, "least_direct_gap_eV": 3.75, "density_g_per_cm3": 3.23, "volume_Å3_per_atom": 35.38, "magnetic_order": "none", "formation_energy_with_spin_orbit_eV_per_atom": -1.02, "band_gap_with_spin_orbit_eV": 3.67, "least_direct_gap_with_spin_orbit_eV": 3.75, "dimensions_of_bonding": 3, "is_polar": false, "nearest_neighbours_Å": {"Rb–H": 3.06, "Rb–Br": 3.43, "Rb–I": 3.52}, "neighbours": {"Rb1": "3 H (2 at 3.06 and 1 at 3.16 Å), 1 Br at 3.44 Å and 2 I at 3.53 Å [RbH₃BrI₂ octahedron, uneven bonds, angles 82 to 98°]", "Rb2": "3 H (1 at 3.06 and 2 at 3.16 Å), 2 Br at 3.43 Å and 1 I at 3.52 Å [RbH₃Br₂I octahedron, uneven bonds, angles 83 to 96°]", "H1": "6 Rb at 3.16 Å", "H2": "6 Rb at 3.06 Å", "I": "6 Rb (2 at 3.52 and 4 at 3.53 Å)", "Br": "6 Rb (4 at 3.43 and 2 at 3.44 Å)"}, "lowest_mixture_of_other_formulas": [{"formula": "RbH", "space_group": "Fm-3m", "share_of_atoms": 0.5, "formation_energy_eV_per_atom": -0.279, "structure_is_from": "the Materials Project"}, {"formula": "RbBr", "space_group": "Pm-3m", "share_of_atoms": 0.25, "formation_energy_eV_per_atom": -1.985, "structure_is_from": "the Materials Project"}, {"formula": "RbI", "space_group": "Fm-3m", "share_of_atoms": 0.25, "formation_energy_eV_per_atom": -1.71, "structure_is_from": "the Materials Project"}], "energy_above_that_mixture_meV_per_atom": 40}, "structure": {"cell": {"a": 7.996, "b": 4.617, "c": 8.12, "beta": 109.19}, "sites": [["Rb", "2m", 0.2747, 0, 0.7949], ["Rb", "2n", 0.2473, 0.5, 0.2129], ["H", "1a", 0, 0, 0], ["H", "1e", 0.5, 0.5, 0], ["I", "1f", 0, 0.5, 0.5], ["Br", "1g", 0.5, 0, 0.5]], "relaxed_in": "r²SCAN+rVV10", "before_relaxation": {"source": "a calculated one from the Alexandria database", "space_group": "P2/m", "cell": {"a": 8.149, "b": 4.698, "c": 8.284, "beta": 109.05}, "sites": [["Rb", "2m", 0.2731, 0, 0.7918], ["Rb", "2n", 0.2488, 0.5, 0.216], ["H", "1a", 0, 0, 0], ["H", "1e", 0.5, 0.5, 0], ["I", "1f", 0, 0.5, 0.5], ["Br", "1g", 0.5, 0, 0.5]]}}, "notes_on_the_results": {"notes": ["The RbBr in the mixture lies 3 meV per atom below its usual form, which is in space group Fm-3m (COD 9009737).", "No moments survive from a start with parallel spins.", "The band gap is indirect, from the zone-boundary point k = (0.5, 0.5, 0) to the zone-boundary point k = (0, 0, 0.5). The least direct gap lies at the zone-boundary point k = (0, 0, 0.5). Here k is in the reciprocal axes of the conventional cell."], "on_the_method": {"known_error": "On compounds with a large volume per atom in our tests, it missed measured formation enthalpies by 0.06 eV per atom and volumes by 1.7% on average. Its competing phases and elements may have used any of our builds. Put on one zero, their energies agreed within 0.13 meV per atom in nine of ten, but about one magnetic run in fifty ended in another state."}}, "run_times": {"relaxation_and_ground_state": ["The learned potential PET-MAD, first guess at the structure, which DFT may not use (8 atoms): 14 s on 4 vCPUs (AMD EPYC).", "r²SCAN+rVV10 single point, 2 runs (8 atoms): 6 s (32 k-points, spin-polarised) and 8 s (24 k-points) on 4 vCPUs.", "r²SCAN+rVV10 relaxation (8 atoms, 32 k-points, 6 steps): 10 s on 4 vCPUs (AMD EPYC).", "r²SCAN+rVV10 relaxation (8 atoms, 128 k-points, 2 steps): 8 s on 16 vCPUs (AMD EPYC).", "r²SCAN+rVV10 single point with band energies (8 atoms, 32 k-points, bands at 96 k-points): 11 s on 16 vCPUs (Intel Xeon).", "r²SCAN+rVV10 single point with band energies (8 atoms, 32 k-points, bands at 33 k-points): 20 s on 4 vCPUs (Intel Xeon).", "r²SCAN+rVV10+SOC single point with band energies (8 atoms, 24 k-points, bands at 12 k-points): 7 s on 16 vCPUs (Intel Xeon).", "Together these used 11 vCPU-minutes."]}}